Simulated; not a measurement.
{"material": "GaN with Sc on 33.3% of the cation sites, with the dopants in quasi-random arrangement 3, stress-free", "series": ["GaN with 16 Sc on cation sites, in a cell of 48 formula units, stress-free: the dopants' arrangement changes", "GaN with n Sc on cation sites, in a cell of 48 formula units, with the dopants in quasi-random arrangement 3, stress-free: the number n changes"], "method": "Plane-wave PAW DFT in our DFT code, with static nuclei, in a neutral periodic cell of 48 formula units, Ga32Sc16N48. Structures were searched with the learned potential PET-MAD, which also proposed the steps, and relaxed on r²SCAN+rVV10's forces at the k-point (¼, ¼, ¼). Values in r²SCAN, PBEsol and LDA are each relaxed again in that functional, on its own lattice, and HSE06's are single points on the r²SCAN+rVV10 structures. Energies, gaps and charges are taken on four k-points that include Γ, after a search for lower electronic states, which also tries spin in the main method, and in the others if the gap is narrow. A gap is between the last filled and the first empty level there, a defect's included. The smooth cutoff is centred at 570 eV, or 510 eV in HSE06. The cell's size and c/a are free, and it keeps its hexagonal shape. The cations are in one fixed quasi-random arrangement. Coordinations are Hoppe's effective ones, with their weighted bond lengths. The dopants' and vacancies' sites aren't searched again in the reversed state, so it can differ in energy. Uniform reversal is a climbing elastic band on which the columns of atoms along c are held in step. The atoms are otherwise free. A barrier is its top over the starting state. That top wasn't tested for a second unstable direction, so a lower way may lie beside it. The polarisation is half the charge that a reversal moves along c, by Berry phases. Those phases, and the images' and the reversed state's energies, are at (¼, ¼, ¼). The steepest slope is the field along c at which the band's own path would run downhill throughout. Nothing is relaxed in a field, so it only estimates the intrinsic coercive field. Real films switch by nuclei and moving walls, at lower fields. The free path holds no atoms, and its barrier depends on the cell's size. It was searched with PET-MAD, on which its way between the saddles rests. The other methods have only the saddle that is highest in the main one.", "known_errors": ["The checks against measurements give mean differences, for r²SCAN+rVV10 unless another method is named. Our marks were set beforehand. A value's is in brackets, and changes between compositions or stresses have to be within 50% of their size, with 80% going the right way.", "The polarisation, against the remanent one of AlScN, AlBN, AlYN, AlGdN, GaScN and ZnMgO films: 7% off on 15 values (mark 10%); the changes are 37% off; 6 of 6 go the right way. This met our marks.", "The steepest slope of a uniform reversal's energy against its polarisation, in stress-free cells, against alloy films' coercive fields: 4.0 times as large on 9 values (mark 50%). This missed our marks. In clamped AlScN it's 6 times. Films switch by nuclei and moving walls.", "That slope's relative changes, against those of coercive fields: the changes are 39% off; 12 of 14 go the right way. This met our marks.", "Barriers have no measured values. Other dopants weren't checked, nor the effects of vacancies.", "VASP's r²SCAN+rVV10 differs by 1% on 6 barriers (of 228 meV per formula unit on average).", "In undoped crystals, on 24 barriers (of 409 meV per formula unit on average), the differences from the RPA are 3% for r²SCAN+rVV10, 4% for r²SCAN, 8% for PBEsol, 4% for LDA and 2% for HSE06.", "The free path is searched twice, the second time harder, and the lower sound one is kept. ", "Our DFT code warns that the Berry phases' mesh is coarse, but 2×2×4 k-points changed 7 polarisations by 0.2% at most.", "Another quasi-random arrangement of the dopants changed 12 uniform barriers by 4% on average, and 19 meV per formula unit at most."], "starting_state": {"r²SCAN+rVV10": {"a_A": 3.3, "c_A": 5.187, "c_over_a": 1.572, "mean_u": 0.3867, "least_and_most_buckling_of_a_column_A": [0.46, 0.65], "volume_per_cation_site_A3": 24.45, "by_element": {"Ga": {"coordination": 4.0, "bond_A": 1.96, "bader_charge_e": 1.64}, "Sc": {"coordination": 4.0, "bond_A": 2.076, "bader_charge_e": 1.89}, "N": {"coordination": 3.9, "bond_A": 1.991, "bader_charge_e": -1.73}}}, "gap_eV": {"r²SCAN+rVV10": 2.82, "HSE06": 3.63}}, "uniform_reversal": {"by the layered hexagonal structure": {"motion": "Each buckled layer flattens, and buckles the other way.", "barrier_meV_per_formula_unit": {"r²SCAN+rVV10": 203.2, "r²SCAN": 214.8, "PBEsol": 185.2, "LDA": 185.0, "HSE06": 212.4}, "polarisation_uC_per_cm2": {"r²SCAN+rVV10": 116.6, "r²SCAN": 116.6, "PBEsol": 116.7, "LDA": 118.6}, "steepest_slope_as_a_field_there_and_back_MV_per_cm": {"r²SCAN+rVV10": [20.3, 19.7], "r²SCAN": [21.3, 20.8], "PBEsol": [18.3, 18.1], "LDA": [18.8, 18.2]}, "reversed_state's_energy_meV_per_formula_unit": {"r²SCAN+rVV10": 4.7, "r²SCAN": 4.4, "PBEsol": 3.8, "LDA": 4.4}, "r²SCAN+rVV10": {"anions'_mean_travel_against_the_cations_A": 1.181, "effective_charge_of_an_anion_over_that_travel_e": -3.01, "images": {"charge_switched_uC_per_cm2": [0.0, 6.8, 16.2, 29.2, 48.3, 77.9, 116.8, 157.3, 185.8, 204.4, 217.3, 226.6, 233.1], "energy_meV_per_formula_unit": [0.0, 8.7, 34.2, 74.4, 126.1, 179.2, 202.9, 177.5, 126.1, 76.8, 38.2, 13.3, 4.7], "largest_force_left_eV_per_A": 0.04}}, "top": {"r²SCAN+rVV10": {"a_A": 3.454, "c_A": 4.531, "c_over_a": 1.312, "mean_u": 0.5007, "least_and_most_buckling_of_a_column_A": [-0.01, 0.0], "volume_per_cation_site_A3": 23.41, "by_element": {"Ga": {"coordination": 4.1, "bond_A": 2.004, "bader_charge_e": 1.68}, "Sc": {"coordination": 4.7, "bond_A": 2.121, "bader_charge_e": 1.9}, "N": {"coordination": 4.2, "bond_A": 2.04, "bader_charge_e": -1.75}}}, "gap_eV": {"r²SCAN+rVV10": 2.06, "HSE06": 2.81}}}}, "lowest_free_path_found": {"search": "PET-MAD relaxed 10 paths, towards 1 reversed state. The one that was kept, by its r²SCAN+rVV10 top, began as the route by the layered hexagonal structure, taken by single columns. It has 22 high summits in PET-MAD, of which r²SCAN+rVV10 refined 1.", "barrier_meV_per_formula_unit": {"r²SCAN+rVV10": 84.6, "r²SCAN": 80.4, "PBEsol": 79.1, "LDA": 84.2, "HSE06": 78.1}, "r²SCAN+rVV10": {"barrier_eV_per_cell": 4.06, "barrier_over_the_lowest_uniform_one": 0.42, "columns_at_the_top": {"under a fifth of the way": 4, "on their way": 1, "over four fifths of the way": 19}}, "top": {"r²SCAN+rVV10": {"a_A": 3.313, "c_A": 5.23, "c_over_a": 1.578, "mean_u": 0.5688, "least_and_most_buckling_of_a_column_A": [-0.67, 0.65], "volume_per_cation_site_A3": 24.86, "by_element": {"Ga": {"coordination": 3.9, "bond_A": 1.955, "bader_charge_e": 1.65}, "Sc": {"coordination": 4.0, "bond_A": 2.075, "bader_charge_e": 1.89}, "N": {"coordination": 3.8, "bond_A": 1.987, "bader_charge_e": -1.73}}}, "gap_eV": {"r²SCAN+rVV10": 2.43, "HSE06": 3.23}}}, "changes": {"from": "GaN with Sc on 33.3% of the cation sites, stress-free", "the barrier to uniform reversal by the layered hexagonal structure, in meV per formula unit": {"r²SCAN+rVV10": 3.5, "r²SCAN": 3.4, "PBEsol": 3.7, "LDA": 4.2, "HSE06": 3.4, "methods_agree_on_the_sign": "yes"}, "the barrier on the lowest free path found, in meV per formula unit": {"r²SCAN+rVV10": -3.5, "r²SCAN": -3.1, "PBEsol": -3.0, "LDA": -2.9, "HSE06": -2.8, "methods_agree_on_the_sign": "yes"}, "the polarisation that reverses by the layered hexagonal structure, in μC/cm²": {"r²SCAN+rVV10": 0.1, "r²SCAN": 0.0, "PBEsol": -0.1, "LDA": -0.1, "methods_agree_on_the_sign": "too close to tell"}}, "r²SCAN+rVV10_structure_at_the_top_by_the_layered_hexagonal_structure": {"cell_A": [[10.363, 0.0, 0.0], [0.0, 11.966, 0.0], [0.0, 0.0, 9.062]], "fractional_positions": {"Ga": "0.0017 0.0023 0.9705; 0.1650 0.2453 0.9661; 0.0008 0.1644 0.2201; 0.1655 0.4028 0.2199; 0.9975 0.0067 0.4711; 0.1650 0.2489 0.4771; 0.9992 0.1635 0.7230; 0.0014 0.4938 0.9715; 0.0028 0.4925 0.4703; 0.9947 0.6632 0.7208; 0.1653 0.9200 0.7189; 0.3307 0.0060 0.9704; 0.4968 0.2502 0.9718; 0.3311 0.1660 0.2209; 0.4968 0.2520 0.4732; 0.3336 0.1666 0.7233; 0.5007 0.4164 0.7226; 0.3290 0.4922 0.9725; 0.5033 0.9202 0.2227; 0.3292 0.4923 0.4704; 0.3373 0.6630 0.7203; 0.5001 0.9214 0.7209; 0.8366 0.2490 0.9717; 0.6711 0.0083 0.4766; 0.8380 0.2477 0.4728; 0.6667 0.1721 0.7229; 0.8331 0.4146 0.7215; 0.8393 0.7527 0.9699; 0.6678 0.6745 0.2210; 0.8297 0.9197 0.2201; 0.6695 0.6701 0.7228; 0.8368 0.9203 0.7225", "Sc": "0.1659 0.4140 0.7229; 0.1655 0.7495 0.9642; 0.9963 0.6595 0.2185; 0.1635 0.9223 0.2208; 0.1638 0.7465 0.4760; 0.4939 0.4138 0.2210; 0.3355 0.0074 0.4749; 0.4999 0.7541 0.9691; 0.3319 0.6585 0.2220; 0.5018 0.7540 0.4740; 0.6686 0.0018 0.9645; 0.6660 0.1656 0.2247; 0.8396 0.4124 0.2219; 0.6689 0.5031 0.9686; 0.6680 0.5005 0.4748; 0.8347 0.7577 0.4745", "N": "0.9879 0.0046 0.2197; 0.1655 0.2406 0.2192; 0.0019 0.1684 0.4770; 0.1651 0.4111 0.4742; 0.0012 0.9998 0.7227; 0.1656 0.2399 0.7244; 0.9989 0.1657 0.9665; 0.1651 0.4103 0.9693; 0.0124 0.4884 0.2195; 0.1644 0.7502 0.2207; 0.9972 0.6538 0.4688; 0.1575 0.9220 0.4694; 0.9914 0.5017 0.7232; 0.1665 0.7487 0.7214; 0.9941 0.6585 0.9714; 0.1676 0.9260 0.9713; 0.3422 0.0043 0.2248; 0.4894 0.2439 0.2220; 0.3318 0.1779 0.4778; 0.4939 0.4133 0.4720; 0.3322 0.0003 0.7212; 0.4997 0.2511 0.7233; 0.3324 0.1684 0.9668; 0.4933 0.4130 0.9722; 0.3194 0.4871 0.2220; 0.5046 0.7561 0.2216; 0.3337 0.6550 0.4686; 0.5125 0.9270 0.4780; 0.3409 0.5014 0.7214; 0.4983 0.7526 0.7221; 0.3334 0.6545 0.9742; 0.4897 0.9258 0.9663; 0.6666 0.9951 0.2188; 0.8431 0.2427 0.2233; 0.6663 0.1727 0.4757; 0.8411 0.4099 0.4720; 0.6687 0.0046 0.7230; 0.8342 0.2498 0.7215; 0.6669 0.1766 0.9718; 0.8399 0.4111 0.9721; 0.6677 0.5113 0.2215; 0.8276 0.7576 0.2237; 0.6687 0.6700 0.4807; 0.8338 0.9326 0.4765; 0.6674 0.4996 0.7230; 0.8367 0.7537 0.7216; 0.6776 0.6764 0.9634; 0.8452 0.9140 0.9668"}}, "run_times": ["one route's r²SCAN+rVV10 relaxations and elastic bands in our DFT code, with starts and steps from PET-MAD (96 atoms): 2,698 s on 8 vCPUs (Intel Xeon).", "a search for paths with PET-MAD, and its r²SCAN+rVV10 saddles in our DFT code, 2 runs (96 atoms): 3,237 to 7,440 s each on 8 vCPUs (Intel Xeon).", "r²SCAN+rVV10 single points in our DFT code, with a search for lower electronic states and Bader charges (96 atoms): 1,356 s on 8 vCPUs (Intel Xeon).", "the phases, bands and saddle relaxed again in r²SCAN, in our DFT code, with steps from PET-MAD (96 atoms): 571 s on 8 vCPUs (AMD EPYC).", "r²SCAN single points in our DFT code, with a search for lower electronic states (96 atoms): 550 s on 8 vCPUs (Intel Xeon).", "the phases, bands and saddle relaxed again in PBEsol, in our DFT code, with steps from PET-MAD (96 atoms): 374 s on 8 vCPUs (Intel Xeon).", "PBEsol single points in our DFT code, with a search for lower electronic states (96 atoms): 197 s on 8 vCPUs (Intel Xeon).", "the phases, bands and saddle relaxed again in LDA, in our DFT code, with steps from PET-MAD (96 atoms): 558 s on 8 vCPUs (Intel Xeon).", "LDA single points in our DFT code, with a search for lower electronic states (96 atoms): 113 s on 8 vCPUs (AMD EPYC).", "HSE06 single points in our DFT code, with a search for lower electronic states (96 atoms): 2,347 s on 16 vCPUs (Intel Xeon).", "r²SCAN+rVV10 single points in our DFT code, with a search for lower electronic states and Berry phases (96 atoms): 909 s on 8 vCPUs (Intel Xeon).", "r²SCAN single points in our DFT code, with a search for lower electronic states and Berry phases (96 atoms): 446 s on 8 vCPUs (AMD EPYC).", "PBEsol single points in our DFT code, with a search for lower electronic states and Berry phases (96 atoms): 141 s on 8 vCPUs (AMD EPYC).", "LDA single points in our DFT code, with a search for lower electronic states and Berry phases (96 atoms): 431 s on 8 vCPUs (Intel Xeon)."]}